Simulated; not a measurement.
{"formula": "BaF4", "space_group": "P2_1/m", "property": "band gap under pressure", "method": {"name": "r²SCAN, from cells of slightly less and more volume with the shape and atoms relaxed, at 0 K", "program": "dft", "known_error": "In our tests of r²SCAN on nine mostly stiff crystals without moments, the gap's dE/d ln V was on average 1.0 eV from the measured one and its dE/dP 7 meV per GPa, though a soft crystal's error per GPa can be many times that."}, "notes": ["The remaining notes are on the crystal's structure and ground state.", "The gap of a halide in r²SCAN is typically 25 to 35% too narrow, by our tests."], "caution": "Some of these results are doubtful; see the notes after them.", "values": {"gap_slope_with_pressure_meV_per_GPa": 6.6, "gap_slope_with_log_volume_eV": -0.42, "least_direct_gap_slope_with_log_volume_eV": null, "hydrostatic_bulk_modulus_GPa": 63.2}, "structure": {"cell": {"a": 4.569, "b": 4.696, "c": 6.552, "beta": 92.22}, "sites": [["Ba", "2e", 0.2491, 0.25, 0.2516], ["F", "2e", 0.1072, 0.25, 0.6792], ["F", "2e", 0.3976, 0.25, 0.8244], ["F", "2e", 0.7352, 0.25, 0.4928], ["F", "2e", 0.7657, 0.25, 0.0082]], "relaxed_in": "r²SCAN", "starting_structure": "a calculated one from the Open Quantum Materials Database"}, "ground_state": {"method": "r²SCAN", "program": "dft", "energy_above_hull_meV_per_atom": 12, "band_gap_eV": 2.1, "magnetic_order": "none"}, "notes_on_the_results": {"notes": ["With 2% less and more volume (steps of 0.02 in ln V), and the shape and atoms relaxed, the pressure changes by +1.33 and −1.20 GPa, which is a bulk modulus of 63.2 GPa. Each 1% of volume changes a by 0.26%, b by 0.41% and c by 0.34%, and the angles too.", "The r²SCAN gap changes by +11 meV when squeezed and by −6 meV when stretched, so dE/d ln V is −0.42 eV and dE/dP is 6.6 meV per GPa. The two sides differ, so that slope is rough.", "The least direct gap is given no slope, since the cell folds the bands of a smaller one.", "A slope of under 1 eV in the volume is within the method's error, so even its sign is unsure.", "The remaining notes are on the crystal's structure and ground state.", "The crystal's structure is within 0.1 Å of space group R-3m.", "The crystal's relaxation began in space group P-1 with 10 atoms in the primitive cell, and ended within 0.03 Å of the higher symmetry of space group P2_1/m."]}, "run_times": {"this_property": ["r²SCAN relaxation in a fixed cell, 9 runs (10 atoms, 256 k-points): from 9 s (1 step) to 20 s (4 steps) on 16 vCPUs (AMD EPYC), summing to 2.4 min.", "r²SCAN single point with band energies, 3 runs (10 atoms): from 18 s (72 k-points, bands at 122 k-points) to 19 s (64 k-points, bands at 115 k-points) on 4 vCPUs (AMD EPYC), summing to 55 s.", "Together these used 42 vCPU-minutes."]}}